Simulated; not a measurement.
{"formula": "(N2H6)2(N2H5)2(P6O18)", "space_group": "P-1", "property": "spin–orbit splittings at the band edges", "method": {"name": "r²SCAN with spin–orbit coupling", "program": "dft", "known_error": "In our tests on 11 semiconductors with no atom heavier than tellurium, r²SCAN's split-off energies were typically 5% under the measured ones (in Carrier and Wei, arXiv:cond-mat/0403409), while its gaps are usually too narrow, and its spin splittings have had only one test against measurement (Sakano et al., arXiv:1205.3005)."}, "notes": ["The bands, and so the gap, were made self-consistent with spin–orbit coupling, with no atom moved.", "The crystal has an inversion, which with time reversal keeps every level twofold, so no band's spins are split.", "Coordinates of k are in the reciprocal axes of the conventional cell.", "The remaining notes are on the crystal's structure and ground state.", "In a crystal of molecules, the gap in r²SCAN+rVV10 was typically 35 to 45% narrower than by G₀W₀ in our tests."], "values": {"r²SCAN_gap_without_the_coupling_eV": 5.8, "r²SCAN_gap_with_the_coupling_eV": 5.8, "valence_top_at": "zone-boundary point k = (0, 0.5, 0)", "conduction_bottom_at": "Γ", "valence_spin_splitting_meV": 0, "valence_spin_splitting_coefficient_α_eV_Å": 0, "conduction_spin_splitting_meV": 0, "conduction_spin_splitting_coefficient_α_eV_Å": 0}, "structure": {"cell": {"a": 7.857, "b": 8.075, "c": 8.433, "alpha": 78.31, "beta": 74.61, "gamma": 86.36}, "sites": [["P", "2i", 0.0383, 0.1893, 0.1487], ["P", "2i", 0.1616, 0.7109, 0.5385], ["P", "2i", 0.3064, 0.0051, 0.3026], ["O", "2i", 0.0011, 0.2908, 0.2996], ["O", "2i", 0.0911, 0.6661, 0.4054], ["O", "2i", 0.1285, 0.878, 0.8648], ["O", "2i", 0.1476, 0.0253, 0.2129], ["O", "2i", 0.1539, 0.2992, 0.0008], ["O", "2i", 0.2098, 0.9109, 0.4902], ["O", "2i", 0.3135, 0.6127, 0.5854], ["O", "2i", 0.3628, 0.1725, 0.3159], ["O", "2i", 0.4403, 0.8877, 0.2207], ["N", "2i", 0.1818, 0.2135, 0.7093], ["N", "2i", 0.3275, 0.5495, 0.1126], ["N", "2i", 0.3447, 0.2814, 0.5973], ["N", "2i", 0.3921, 0.7005, 0.9915], ["H", "2i", 0.0741, 0.2565, 0.6565], ["H", "2i", 0.1647, 0.2543, 0.825], ["H", "2i", 0.1861, 0.0818, 0.7377], ["H", "2i", 0.2433, 0.5877, 0.2141], ["H", "2i", 0.2555, 0.4856, 0.0602], ["H", "2i", 0.2968, 0.7652, 0.9366], ["H", "2i", 0.3388, 0.4151, 0.5839], ["H", "2i", 0.3618, 0.2445, 0.4808], ["H", "2i", 0.4353, 0.7802, 0.0541], ["H", "2i", 0.4457, 0.2315, 0.6528], ["H", "2i", 0.4963, 0.6669, 0.9002]], "relaxed_in": "r²SCAN+rVV10", "starting_structure": "a measured one from the Crystallography Open Database"}, "ground_state": {"method": "r²SCAN+rVV10", "program": "dft", "energy_above_hull_meV_per_atom": 108, "magnetic_order": "none"}, "notes_on_the_results": {"notes": ["Without the coupling, neither edge is a threefold level that lies clear of the other bands, so no split-off energy is given."]}, "run_times": {"this_property": ["r²SCAN single point, 2 runs (54 atoms): 8 s (18 k-points) and 26 s (96 k-points) on 16 vCPUs (AMD EPYC).", "r²SCAN single point with band energies, 2 runs (54 atoms, 18 k-points): 14 s (bands at 29 k-points) and 36 s (bands at 107 k-points) on 16 vCPUs (AMD EPYC).", "r²SCAN+SOC single point with band energies (54 atoms, 18 k-points, with a search for the band edges over many further k-points): 28 s on 16 vCPUs (AMD EPYC).", "Together these used 30 vCPU-minutes."]}}